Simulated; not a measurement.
{"formula": "SrIn2O4", "space_group": "Pnma", "property": "relaxed structure and ground state", "method": {"name": "SCAN", "program": "VASP 6.6.1", "in_general": "The crystal is relaxed with density functional theory in VASP, a plane-wave PAW code, using SCAN, a meta-GGA functional, with spin. DFT starts from a learned potential's guess (PET-MAD or PET-OMat) where that lies near the starting structure, and from the starting structure too where the guess goes far. A few collinear magnetic orders are tried wherever a moment survives, and the relaxation keeps the starting symmetry unless such an order lowers it. All this is at 0 K, for perfectly ordered crystals, without zero-point energy, spin–orbit coupling, a Hubbard U or long-range dispersion forces. VASP gives the energies, forces and stresses, and our own optimiser moves the atoms and the cell, with the stress corrected for the finite cutoff."}, "values": {"volume_Å3_per_atom": 13.2, "density_g_per_cm3": 6.85, "formation_energy_eV_per_atom": -2.236, "band_gap_eV": 2.53, "least_direct_gap_eV": 2.58, "magnetic_order": "none"}, "structure": {"cell": {"a": 9.825, "b": 3.271, "c": 11.504}, "sites": [["Sr", "4c", 0.2441, 0.25, 0.1531], ["In", "4c", 0.0695, 0.25, 0.3886], ["In", "4c", 0.0813, 0.25, 0.8939], ["O", "4c", 0.0807, 0.25, 0.5747], ["O", "4c", 0.2934, 0.25, 0.8327], ["O", "4c", 0.3789, 0.25, 0.5212], ["O", "4c", 0.477, 0.25, 0.2827]], "relaxed_in": "SCAN", "starting_structure": "a measured one from the Crystallography Open Database", "before_relaxation": {"space_group": "Pnma", "cell": {"a": 9.809, "b": 3.265, "c": 11.449}, "sites": [["Sr", "4c", 0.2447, 0.25, 0.1528], ["In", "4c", 0.0708, 0.25, 0.3889], ["In", "4c", 0.0804, 0.25, 0.8936], ["O", "4c", 0.083, 0.25, 0.571], ["O", "4c", 0.296, 0.25, 0.827], ["O", "4c", 0.379, 0.25, 0.519], ["O", "4c", 0.477, 0.25, 0.278]]}}, "measured": ["Measured at an unlisted temperature: a = 9.809 Å, b = 3.265 Å and c = 11.449 Å (Zeitschrift für anorganische und allgemeine Chemie, 1973; COD 2002261). The relaxed volume is 0.8% larger. In the measured cell, the relaxed fractional coordinates put every atom within 0.07 Å of its measured place."], "notes_on_the_results": {"notes": ["Relaxed SrIn₂O₄: space group Pnma, 28 atoms in the primitive cell, 13.20 Å³ per atom, 6.85 g/cm³", "Neighbours: Sr has 8 O (4 at 2.54, 2 at 2.66 and 2 at 2.73 Å). In1 and In2 have 6 O at 2.14 to 2.24 Å [InO₆ octahedron, angles 81 to 105°]. O1, O2 and O3 have 3 In at 2.14 to 2.24 Å and 2 Sr at 2.54 to 2.66 Å. O4 has 3 In (2 at 2.15 and 1 at 2.17 Å) and 2 Sr at 2.73 Å. The shortest Sr–In distance is 3.21 Å, Sr–Sr 3.27 Å and In–In 3.27 Å.", "Formation energy: −2.236 eV per atom, from fcc Sr (space group Fm-3m, ferromagnetic in SCAN, unlike the real metal), tetragonal In (space group I4/mmm) and O₂ molecules.", "Magnetism: no moments survive from a start with parallel spins.", "Band gap (SCAN): 2.53 eV, indirect, from a point near k = (0, 0.19, 0.41) to Γ. The least direct gap is 2.58 eV, at Γ. Here k is in the reciprocal axes of the conventional cell."]}, "run_times": {"this_calculation": ["VASP, SCAN single point (28 atoms, 12 k-points, spin-polarised, light settings): 16 min on 4 vCPUs (AMD EPYC).", "VASP, SCAN single point (28 atoms, 81 k-points): 6.3 min on 16 vCPUs (Intel Xeon).", "The learned potential PET-OMat, finite-difference Hessian to precondition DFT's relaxation (28 atoms): 12 s on 4 vCPUs (Intel Xeon).", "VASP, SCAN relaxation (28 atoms, 12 k-points, 5 steps): 12 min on 16 vCPUs (Intel Xeon).", "VASP, SCAN single point with band energies (28 atoms, 24 k-points, bands at 119 k-points): 44 min on 16 vCPUs (AMD EPYC).", "Together these used 18 vCPU-hours."]}}